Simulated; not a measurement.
{"material": "amorphous Si₇₄Al₁₉Sr₇ oxynitride with 43% N", "family": "silicate glasses and oxynitrides", "design": {"base": "Si", "second": "Sr", "second_percent": 7, "third": "Al", "third_percent": 19, "fourth": null, "fourth_percent": 0, "nitrogen": 43}, "nominal_atomic_percent": {"Al": 7.57, "N": 25.87, "O": 34.29, "Si": 29.48, "Sr": 2.79}, "method": "One cell of this glass, which learned potentials quenched from the melt and DFT then relaxed. One cell's values scatter about the glass's. Springs kept the hot anions from pairing. So fast a quench leaves more disorder than a real glass has, and the composition may really crystallise or unmix. VASP then calculated the cells in r²SCAN+rVV10 at one k-point, without spin. A cell counts as relaxed if no force is over 0.15 eV/Å. A learned potential proposes how the ions follow a strain or a field, and directions in which it slides are pinned. That can leave one cell's modulus a fifth too high. The moduli are Voigt's averages, an upper bound. Neighbours are counted within 1.32 times the cation's usual distance to its three nearest anions, and their means are over the cations. The mean bond length averages each kind of bond's median. The formation energy is from the elements' crystals and molecules, whose runs had their own cutoff and k-meshes, with no correction. The electrons' responses are plain r²SCAN's. The spectrum is of independent electrons on a finer mesh, with the empty bands raised by HSE06's shift. Tauc's line is fitted where α is 30,000 to 200,000 per cm, and no gap is given where it ends well below the cells' lowest transitions. The index is at 633 nm, from ε∞ in a finite field, with that spectrum's dispersion.", "check_against_measurements": {"summary": "Against measurements on dense films and bulk glasses of oxides and oxynitrides, this method's mean error, and its root-mean-square error in a change, were: density 1% low and 5% (45 cases); Young's modulus 18% low and 21% (29 cases); index 1% high and 3% (34 cases); dielectric constant κ 3% low and 37% (76 cases); Tauc gap 13% low and 23% (31 cases, and 1 with no value). Over amorphous materials of all sorts, they were 1% high and 2% for 50 bond lengths, and 1% high and 13% for 53 coordination numbers. No formation energy or thermal conductivity was compared.", "properties": {"density": {"bar": "met", "least_change_taken_as_resolved": "12%"}, "Young's modulus": {"bar": "missed, with an error in a change of 21% (23% among films), against a bar of 11% and 64% for predicting no change", "least_change_taken_as_resolved": "26%"}, "refractive index": {"bar": "missed, with an error in a change of 4.1% among films, against a bar of 3.5% and 19% for predicting no change", "least_change_taken_as_resolved": "7%"}, "dielectric constant κ": {"bar": "missed, with an error in a change of 37% (45% among films), against a bar of 15% and 90% for predicting no change", "least_change_taken_as_resolved": "45%"}, "Tauc gap": {"bar": "missed, with an error in a change of 23%, against a bar of 9% and 39% for predicting no change", "least_change_taken_as_resolved": "26%"}, "mean bond length": {"bar": "missed, with an error in a change of 2.7% among films, against a bar of 2% and 22% for predicting no change", "least_change_taken_as_resolved": "4%"}, "mean coordination number": {"bar": "missed, with an error in a change of 13% (15% among films), against a bar of 10% and 69% for predicting no change", "least_change_taken_as_resolved": "17%"}}}, "atoms_in_the_cell": {"Al": 8, "N": 26, "O": 34, "Si": 29, "Sr": 3}, "density_g_per_cm3": 2.999, "youngs_modulus_gpa": 150.407, "mean_coordination": 4.35, "mean_bond_length_angstrom": 1.853, "formation_energy_ev_per_atom": -2.149, "static_dielectric_constant": 7.459, "refractive_index": 1.772, "tauc_gap_ev": 5.287, "bulk_modulus_gpa": 99.488, "shear_modulus_gpa": 60.258, "electronic_dielectric_constant": 3.075, "hse06_gap_between_levels_at_gamma_ev": 4.595, "failures": [], "structure_from_the_learned_potential": {"cubic_cell_side_angstrom": 10.704, "positions_angstrom": {"Al": [[7.928, 7.521, 3.852], [0.276, 6.931, 2.374], [7.246, 4.254, 6.546], [9.814, 1.927, 2.394], [2.607, 9.384, 2.54], [9.452, 2.22, 7.535], [2.516, 9.099, 8.014], [2.164, 10.434, 5.576]], "N": [[4.963, 7.384, 6.872], [3.632, 8.623, 1.265], [6.364, 9.295, 0.324], [7.493, 9.219, 3.025], [6.422, 4.605, 2.548], [7.446, 5.547, 0.022], [8.404, 2.52, 3.571], [10.504, 6.243, 0.673], [2.574, 6.292, 10.572], [7.439, 0.137, 5.237], [8.726, 6.3, 8.234], [0.736, 5.691, 8.538], [4.311, 2.123, 5.263], [9.865, 1.28, 5.913], [0.582, 8.756, 2.051], [9.794, 1.928, 0.569], [9.41, 4.193, 9.906], [1.986, 1.776, 0.234], [0.553, 9.837, 4.707], [2.152, 6.525, 2.69], [2.159, 1.359, 6.561], [0.928, 9.922, 7.194], [4.031, 5.068, 4.21], [0.207, 1.655, 8.693], [3.613, 3.958, 6.886], [8.056, 8.024, 5.703]], "O": [[0.751, 2.599, 2.7], [6.627, 9.445, 7.68], [4.298, 0.296, 0.052], [0.654, 8.148, 9.934], [4.838, 6.24, 1.235], [0.125, 10.436, 10.55], [5.499, 9.271, 4.886], [9.875, 3.922, 7.252], [3.455, 9.543, 6.494], [9.646, 0.256, 2.796], [7.414, 2.794, 0.809], [8.965, 8.832, 0.61], [3.424, 2.022, 2.644], [6.321, 6.732, 4.136], [3.819, 2.007, 8.646], [10.432, 6.927, 6.359], [3.393, 7.769, 4.577], [8.31, 5.419, 5.757], [4.353, 8.877, 9.169], [9.616, 6.772, 3.491], [1.561, 0.207, 2.352], [7.375, 7.113, 1.883], [9.069, 9.879, 7.145], [2.274, 7.437, 7.584], [9.026, 4.407, 1.956], [1.739, 5.845, 5.505], [7.823, 2.62, 6.338], [8.239, 1.988, 8.955], [3.228, 10.5, 4.042], [6.589, 4.712, 8.123], [6.246, 7.14, 9.127], [5.583, 0.625, 3.245], [2.39, 10.687, 8.99], [5.996, 4.253, 5.271]], "Si": [[8.627, 2.721, 10.359], [6.505, 10.173, 3.961], [5.734, 5.297, 3.965], [10.614, 8.966, 0.442], [7.464, 8.729, 1.423], [1.004, 6.511, 10.108], [2.8, 6.264, 4.254], [1.967, 1.8, 1.978], [8.349, 1.602, 5.124], [3.265, 6.865, 1.26], [9.897, 4.969, 8.479], [6.413, 5.887, 1.347], [4.321, 3.852, 5.4], [9.152, 5.251, 0.527], [4.175, 1.186, 3.853], [5.568, 8.236, 8.133], [4.723, 9.393, 0.133], [3.227, 1.117, 9.889], [0.2, 10.086, 3.094], [0.36, 1.348, 10.355], [7.667, 3.473, 2.318], [1.294, 0.725, 7.85], [3.471, 2.295, 6.963], [7.67, 9.518, 6.347], [1.147, 6.476, 7.001], [4.416, 8.399, 5.699], [10.356, 10.327, 6.129], [8.807, 6.781, 6.55], [7.28, 5.882, 9.05]], "Sr": [[10.242, 4.523, 4.542], [3.997, 5.579, 8.608], [8.151, 10.301, 9.484]]}}, "structure_relaxed_by_dft": {"cubic_cell_side_angstrom": 10.682, "positions_angstrom": {"Al": [[7.916, 7.499, 3.827], [0.272, 6.909, 2.376], [7.224, 4.24, 6.519], [9.783, 1.926, 2.384], [2.626, 9.389, 2.569], [9.427, 2.213, 7.515], [2.532, 9.084, 8.012], [2.165, 10.417, 5.575]], "N": [[4.95, 7.352, 6.837], [3.615, 8.61, 1.274], [6.356, 9.247, 0.294], [7.485, 9.205, 3.004], [6.399, 4.596, 2.541], [7.424, 5.528, 0.016], [8.375, 2.509, 3.568], [10.483, 6.225, 0.673], [2.576, 6.28, 10.548], [7.419, 0.126, 5.232], [8.694, 6.275, 8.206], [0.736, 5.676, 8.524], [4.316, 2.139, 5.266], [9.841, 1.263, 5.906], [0.594, 8.737, 2.055], [9.756, 1.909, 0.561], [9.388, 4.186, 9.887], [1.989, 1.788, 0.242], [0.564, 9.808, 4.705], [2.133, 6.481, 2.665], [2.161, 1.362, 6.555], [0.938, 9.902, 7.187], [4.012, 5.068, 4.19], [0.201, 1.655, 8.675], [3.563, 3.982, 6.859], [8.04, 8.005, 5.68]], "O": [[0.741, 2.612, 2.701], [6.607, 9.408, 7.676], [4.304, 0.299, 0.051], [0.664, 8.128, 9.91], [4.829, 6.24, 1.242], [0.152, 10.417, 10.532], [5.483, 9.25, 4.857], [9.866, 3.912, 7.223], [3.455, 9.52, 6.478], [9.628, 0.263, 2.807], [7.384, 2.781, 0.805], [8.959, 8.814, 0.597], [3.423, 2.046, 2.656], [6.293, 6.738, 4.107], [3.824, 2.03, 8.631], [10.413, 6.89, 6.346], [3.365, 7.77, 4.537], [8.29, 5.396, 5.725], [4.316, 8.846, 9.146], [9.596, 6.743, 3.491], [1.567, 0.219, 2.349], [7.396, 7.085, 1.881], [9.052, 9.839, 7.143], [2.272, 7.428, 7.571], [9.004, 4.384, 1.952], [1.743, 5.831, 5.493], [7.8, 2.612, 6.319], [8.214, 1.994, 8.921], [3.232, 10.497, 4.045], [6.562, 4.682, 8.094], [6.193, 7.094, 9.105], [5.581, 0.64, 3.232], [2.399, 10.679, 8.974], [5.973, 4.265, 5.259]], "Si": [[8.599, 2.718, 10.332], [6.496, 10.151, 3.942], [5.709, 5.301, 3.943], [10.612, 8.948, 0.447], [7.457, 8.704, 1.408], [1.004, 6.491, 10.087], [2.778, 6.253, 4.227], [1.968, 1.817, 1.983], [8.334, 1.587, 5.116], [3.251, 6.852, 1.264], [9.877, 4.955, 8.459], [6.403, 5.88, 1.343], [4.303, 3.868, 5.387], [9.128, 5.243, 0.53], [4.18, 1.2, 3.859], [5.536, 8.201, 8.111], [4.708, 9.366, 0.139], [3.234, 1.134, 9.877], [0.2, 10.059, 3.094], [0.36, 1.352, 10.334], [7.637, 3.462, 2.318], [1.295, 0.73, 7.843], [3.459, 2.314, 6.95], [7.649, 9.489, 6.34], [1.153, 6.455, 6.991], [4.401, 8.379, 5.67], [10.338, 10.286, 6.124], [8.784, 6.759, 6.52], [7.25, 5.852, 9.025]], "Sr": [[10.251, 4.476, 4.576], [3.992, 5.55, 8.618], [8.139, 10.301, 9.472]]}}, "run_times": ["melt and quench on the learned potential PET-MAD-S 1.6 (with VASP's single points, to correct its pressure), 6 runs (98 to 103 atoms): 5,662 to 9,898 s each on 4 vCPUs (AMD EPYC).", "r²SCAN+rVV10 relaxation in VASP, 6 runs (98 to 103 atoms): 171 to 489 s each on 16 vCPUs (AMD EPYC, Intel Xeon).", "r²SCAN response to a field in VASP, 4 runs (98 to 101 atoms): 450 to 945 s each on 16 vCPUs (AMD EPYC, Intel Xeon).", "r²SCAN+rVV10 force constants in VASP, 4 runs (98 to 101 atoms): 348 to 628 s each on 16 vCPUs (AMD EPYC, Intel Xeon).", "r²SCAN+rVV10 elastic constants in VASP, 6 runs (98 to 103 atoms): 497 to 1,054 s each on 16 vCPUs (AMD EPYC, Intel Xeon).", "HSE06 levels in VASP, 4 runs (98 to 101 atoms): 84 to 302 s each on 16 vCPUs (AMD EPYC, Intel Xeon).", "r²SCAN optical spectrum in VASP, 4 runs (98 to 101 atoms): 281 to 440 s each on 16 vCPUs (AMD EPYC, Intel Xeon)."]}